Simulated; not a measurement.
{"formula": "YAg6In6", "space_group": "Immm", "property": "plasma frequency and Fermi velocity", "method": {"name": "r²SCAN", "program": "The DFT code and BoltzTraP2 26.3.1", "known_error": "In our tests on 28 metals, its plasma frequencies missed the measured ones by 13% in the median and were mostly too high, most of all in the magnets Fe and FeSn, at 1.7 and 2.6 times the measured."}, "notes": ["BoltzTraP2 interpolated the bands from 863 irreducible k-points. The sums over the Fermi surface are at 300 K, without spin–orbit coupling. The plasma frequency is Drude's, unscreened. All electrons are taken to have one mean free path λ, which isn't calculated. Correlations that make electrons heavier are left out."], "structure": {"cell": {"a": 5.782, "b": 9.569, "c": 9.771}, "sites": [["Y", "2a", 0, 0, 0], ["Ag", "4h", 0, 0.2618, 0.5], ["Ag", "8k", 0.25, 0.25, 0.25], ["In", "4g", 0, 0.3458, 0], ["In", "4i", 0, 0, 0.3416], ["In", "4j", 0.5, 0, 0.1787]], "relaxed_in": "r²SCAN", "starting_structure": "a calculated one from the Alexandria database"}, "values": {"plasma_frequency_eV": 4.96, "rms_fermi_velocity_1e5_m_per_s": 8.11, "resistivity_times_mean_free_path_1e-16_ohm_m2": 17.3, "lowest_plasma_frequency_eV": 4.78, "highest_plasma_frequency_eV": 5.1, "resistivity_times_mean_free_path_along_best_axis_1e-16_ohm_m2": 16.0, "resistivity_times_mean_free_path_along_worst_axis_1e-16_ohm_m2": 19.3}, "ground_state": {"method": "r²SCAN", "program": "dft", "energy_above_hull_meV_per_atom": 1, "magnetic_order": "none"}, "notes_on_the_results": {"notes": ["The plasma frequency is 5.10 eV along a, 4.98 along c and 4.78 along b, with a root mean square of 4.96. On their own k-mesh, these sums have 0.30 states per eV and atom at the Fermi level.", "The resistivity times λ is 16.0 × 10⁻¹⁶ Ω m² along a, 16.8 along c and 19.3 along b, with a harmonic mean of 17.3."]}, "run_times": {"this_property": ["r²SCAN single point with band energies, 7 runs (13 atoms, 160 k-points): from 13 s (bands at 54 k-points) to 48 s (bands at 863 k-points) on 16 vCPUs (AMD EPYC), summing to 3.7 min.", "BoltzTraP2, band interpolation and Boltzmann transport, 4 runs (13 atoms, 6 bands): from 7 s (54 irreducible k-points) to 11 s (863 irreducible k-points) on 4 vCPUs (AMD EPYC), summing to 33 s.", "Together these used 61 vCPU-minutes."]}}